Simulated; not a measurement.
{"formula": "Sr4CaO5", "space_group": "I4/m", "property": "point defect", "of": {"defect": "interstitial Ca"}, "method": {"name": "HSE06 supercell at one k-point, with the atoms held where r²SCAN left them after a search in PBEsol, and corrected for its size", "program": "VASP 6.6.1, with our DFT code for the band gap and the permittivities, and pydefect 0.10.1 for the correction", "known_error": "This sort of defect wasn't checked systematically, but donors' levels deeper than 0.1 eV were 0.3 eV from measured ones on average, and anion vacancies' 0.5 eV."}, "notes": ["Charges from +2 to 0 were calculated, in a supercell of 50 atoms whose images lie 9.5 Å apart. There, at one mean-value k-point, away from Γ, VASP relaxed seven defect structures with PBEsol, and then, with r²SCAN, the best at each charge that the defect held. A relaxation stops, often at its first step in the second functional, once it is predicted to gain under 4 meV more in the first or 8 meV in the second, and that gain is counted. One that runs out of steps may have up to 50 meV left. The size correction (after Kumagai and Oba) uses a static permittivity of 18 to 23 by axis.", "Only its likeliest places were calculated, so a lower one may have been missed. Only the nearest neighbours are listed, so longer bonds may be left out.", "The remaining notes are on the crystal's structure and ground state.", "The gap in r²SCAN is typically 20 to 30% too narrow, by our tests."], "caution": "Some of these results are doubtful; see the notes after them.", "structure": {"cell": {"a": 8.044, "c": 5.101}, "sites": [["Sr", "8h", 0.2021, 0.3995, 0], ["Ca", "2a", 0, 0, 0], ["O", "2b", 0, 0, 0.5], ["O", "8h", 0.0952, 0.7102, 0]], "relaxed_in": "r²SCAN", "starting_structure": "a calculated one from the Alexandria database"}, "values": {"host_band_gap_eV": 4.89, "stable_charges": null, "transition_levels": [{"charges": "+2/0", "above_valence_band_eV": null, "below_conduction_band_eV": null}]}, "ground_state": {"method": "r²SCAN", "program": "our DFT code", "energy_above_hull_meV_per_atom": 20, "magnetic_order": "none"}, "notes_on_the_results": {"notes": ["VASP then ran HSE06 on four of the defect's structures and on the perfect cell, with the atoms held. Those are the states that were stable in r²SCAN or might become so, and the hybrid hasn't tested any other charge. The valence-band top is the perfect cell's highest level, moved by r²SCAN's step from its k-point to the true top, and the gap of 4.9 eV is HSE06's by our DFT code.", "A carrier is widely spread in the hybrid. In so small a cell its exchange with itself and the size correction then make its level too deep, so that isn't settled.", "As the Fermi level rises through the gap, the defect's charge seems to go from +2 to 0. (+2/0) isn't settled, and came out 4.70 eV above the valence-band top and 0.19 eV below the conduction-band bottom. It takes more than one electron at once, but there the charge +1 lies 0.05 eV higher, so near that a negative U isn't shown. No negative state was found to be stable in the gap.", "Counting from the valence-band top, the study from r²SCAN's energies, in the same gap, has (+2/+1) shallow, about 0.078 eV from the conduction-band bottom by a hydrogen-like model; (+1/0) shallow, about 0.02 eV from the conduction-band bottom by a hydrogen-like model.", "At a charge of +2, it has 4 O at 2.15 to 2.20 Å. At a charge of 0, it has 4 O at 2.21 Å and 4 Sr at 2.64 Å.", "At a charge of 0 a carrier has a wide orbital, which in so small a cell gains up to 0.16 eV too much by exchange with itself, so it may be bound that much less.", "No run was made at a negative charge, since the search stops where PBEsol shows no level of the defect's own for more electrons, so such a state isn't ruled out.", "These further numbers aren't settled. Another state at a charge of +1 isn't counted, since some of the charge is in a band. If it is counted, then by HSE06's own states, at +2, +1 and 0, (+2/+1) lies 0.40 eV below the conduction-band bottom. The energy of so spread an electron depends on the cell. At its one k-point, the perfect crystal's lowest empty level lies 0.20 eV above the conduction-band bottom, and the electron gains up to 0.16 eV by exchange with itself.", "HSE06 often makes so wide a gap too narrow, by a few tenths of an eV or, in the widest, by over 2 eV, so levels may lie further from one edge or both than is given, and one just inside the true gap may be missed."]}, "run_times": {"this_property": ["Our DFT code, r²SCAN single point (10 atoms, 48 k-points): 6 s on 4 vCPUs (AMD EPYC).", "Our DFT code, HSE06 single point with band energies (10 atoms, 45 k-points, bands at 2 k-points): 27 s on 16 vCPUs (AMD EPYC).", "Our DFT code, r²SCAN single point with band energies (10 atoms, 6×6×6 k-mesh, bands at 4 k-points): 10 s on 4 vCPUs (AMD EPYC).", "Our DFT code, r²SCAN DFPT Γ-point phonons, permittivity and Born charges with their ground state (10 atoms, 48 k-points, further k-points of its own for the field's response): 15 s on 16 vCPUs (AMD EPYC).", "pydefect, finite-size charge corrections, 10 runs: 2 to 3 s each on 4 vCPUs (AMD EPYC), summing to 24 s.", "Its runs, timed or not, include those on the perfect crystal, and the semilocal search for the defect's structures."]}}